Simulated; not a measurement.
{"interface": "Rh(111) under a silica sheet that faces it with 2 metal-bound oxygens and 2 hydroxyl groups", "series": ["Rh(111) under sheets of methylated silica", "Metals under a silica sheet that faces them with 2 metal-bound oxygens and 2 hydroxyl groups"], "model": "One (111) layer of cristobalite, Si8O12 in a cell, with four methyl groups on its far side, stands for a low-k film. It takes the lattice of a slab of four metal layers, of which two are held. A real film is amorphous, porous and thicker, and a deposited metal can react with it.", "method": "Plane-wave PAW calculations in the DFT code, at 0 K and with no zero-point energy, in a cell 30 Å high with a dipole correction, and a smooth cutoff centred on 570 eV. The structures were relaxed in r²SCAN+rVV10, with 3×3 k-points and 0.25 eV of Gaussian smearing. The values are single points on those, at that lattice. The functionals have 4×4 or 5×5 k-points and 0.2 eV of Gaussian smearing, extrapolated to none, and a search for lower electronic states. The RPA is on PBEsol's orbitals, without spin, on 3×3 k-points with 0.1 eV of Fermi–Dirac smearing and a screening cutoff of 200 eV. H2 has a box of its own, about 11 Å wide, and in the RPA only Γ, with fixed occupations.", "search": "The learned potential PET-MAD and D3 relaxed 96 random starts of the sheet on the metal, and 48 of the free one. r²SCAN+rVV10 then relaxed 4 and 3 of the low forms in which the sheet stayed whole, and the lowest of each counts. No reaction of the groups was searched for.", "known_errors": "With 2×2 k-points, or a screening cutoff of 150 eV, the RPA's values moved by up to 0.014 J/m² (4%) in three cases on Ru, and by up to 0.026 (14%) in two on Cu. Finer runs than ours didn't finish. With a methylated sheet raised by 4.5 Å, on Ru and on Cu, it gave within 0.003 J/m² of zero. In five cases another random search moved r²SCAN+rVV10's value by under 1% in four, and by 0.04 J/m² (14%) in one. One sheet lacks the dispersion of a thicker film's deeper layers, so its works are probably low.", "lab_check": "This sort has had no lab check, as a brief search found no measured work of adhesion on a low-k film. The nearest value that we have, compared after ours were known, is 0.8 J/m² for solid Cu on SiO2 at 500 °C (Furuya 1995, doi:10.1063/1.360604, from its abstract). For Cu under the hydroxylated sheet the RPA is 82% below that, and r²SCAN+rVV10 63%, though that silica's surface groups are unknown to us.", "doubts": ["Some of these results are doubtful; see the notes after them."], "result": {"quantity": "the energy gained when the hydroxylated sheet binds to the metal and releases H2, in J/m²", "about": "It's against the bare metal and the free sheet with all its hydroxyls, each relaxed on that lattice, with the lost hydrogen as H2. So it's a reaction's energy, and not the work of breaking the bonds.", "values": {"r²SCAN+rVV10": 0.374, "r²SCAN": 0.082, "rev-vdW-DF2": 0.225, "RPBE+D4": 0.572, "RPA": 0.122}}, "r²SCAN+rVV10": {"area_A2": 80.8, "shortest_distance_to_the_metal_A": {"H": 2.57, "O": 2.06, "Si": 3.45}, "work_function_eV": {"bare": 5.24, "covered, which includes the sheet's own dipole": 3.93}, "free_sheets_vacuum_level_on_its_far_side_less_its_near_sides_eV": -1.24, "bader_charge_of_the_sheet_e": -1.24}, "structure": {"about": "Relaxed in r²SCAN+rVV10, in Å.", "cell": [[9.375, 2.32, 0.0], [-6.697, 6.959, 0.0], [0.0, 0.0, 30.0]], "atoms": ["Rh 0.000 -0.000 7.500", "Rh 1.339 -0.773 9.687", "Rh 2.681 -1.532 11.849", "Rh 4.010 -2.311 13.986", "Rh -1.339 2.320 7.500", "Rh 0.000 1.546 9.687", "Rh 1.339 0.771 11.831", "Rh 2.668 -0.013 14.052", "Rh -2.679 4.639 7.500", "Rh -1.339 3.866 9.687", "Rh -0.004 3.087 11.834", "Rh 1.327 2.339 13.949", "Rh -4.018 6.959 7.500", "Rh -2.679 6.186 9.687", "Rh -1.343 5.419 11.831", "Rh -0.005 4.645 13.999", "Rh 1.339 2.320 7.500", "Rh 2.679 1.546 9.687", "Rh 4.017 0.786 11.867", "Rh 5.364 -0.023 13.979", "Rh 0.000 4.639 7.500", "Rh 1.339 3.866 9.687", "Rh 2.685 3.089 11.824", "Rh 4.010 2.370 14.015", "Rh -1.339 6.959 7.500", "Rh 0.000 6.186 9.687", "Rh 1.335 5.411 11.824", "Rh 2.663 4.665 13.967", "Rh 4.018 2.320 7.500", "Rh 5.357 1.546 9.687", "Rh 6.693 0.777 11.839", "Rh 8.042 -0.026 13.997", "Rh 2.679 4.639 7.500", "Rh 4.018 3.866 9.687", "Rh 5.371 3.083 11.874", "Rh 6.703 2.278 14.049", "Rh 1.339 6.959 7.500", "Rh 2.679 6.186 9.687", "Rh 4.027 5.410 11.822", "Rh 5.345 4.673 13.993", "Rh 6.697 2.320 7.500", "Rh 8.036 1.546 9.687", "Rh 9.371 0.774 11.829", "Rh 10.709 -0.004 13.985", "Rh 5.357 4.639 7.500", "Rh 6.697 3.866 9.687", "Rh 8.029 3.088 11.849", "Rh 9.390 2.304 13.966", "Rh 4.018 6.959 7.500", "Rh 5.357 6.186 9.687", "Rh 6.703 5.409 11.848", "Rh 8.039 4.658 14.014", "Si 3.870 3.642 17.223", "Si 4.925 1.370 18.967", "O 4.130 2.744 18.570", "O 2.565 4.592 17.421", "O 5.121 4.682 17.045", "O 3.696 2.583 16.039", "C 4.694 1.102 20.772", "H 5.074 1.951 21.344", "H 3.633 0.987 21.002", "H 5.217 0.205 21.110", "Si 7.465 1.253 17.310", "Si 7.771 -1.775 17.632", "O 7.593 -0.322 16.903", "O 6.511 1.462 18.619", "O 8.942 1.727 17.791", "O 6.934 2.201 16.132", "C 7.405 -1.659 19.439", "H 7.964 -0.851 19.916", "H 6.341 -1.471 19.596", "H 7.667 -2.596 19.936", "Si -0.782 2.849 17.412", "Si 0.351 0.391 18.813", "O 0.218 1.939 18.303", "O -2.077 3.219 18.316", "O -0.000 4.174 16.914", "O -1.299 2.036 16.109", "H -1.834 1.113 16.214", "C -0.248 0.252 20.546", "H 0.323 0.906 21.208", "H -1.300 0.538 20.607", "H -0.153 -0.771 20.915", "Si 2.962 -0.427 17.562", "Si 3.044 -3.432 18.019", "O 2.958 -2.003 17.233", "O 1.912 -0.053 18.744", "O 4.401 0.081 18.099", "O 2.583 0.388 16.201", "H 3.011 1.344 16.205", "C 2.149 -3.335 19.628", "H 2.159 -4.295 20.146", "H 2.608 -2.584 20.275", "H 1.107 -3.048 19.467"]}, "notes_on_the_results": {"doubts": ["In r²SCAN+rVV10 one of the cells is magnetic, with 18.4 μB in all.", "In r²SCAN one of the cells is magnetic, with 18.6 μB in all.", "In RPBE+D4 the DFT code warned of dispersion_reference_change.", "In RPA the DFT code warned of large_rpa_mesh_correction."]}, "run_times": ["r²SCAN+rVV10 relaxation of a bulk crystal, in the DFT code (4 atoms): 16 s on 8 vCPUs (AMD EPYC).", "r²SCAN+rVV10 relaxation, in the DFT code, 3 runs (2 to 52 atoms): 8 to 16 s each on one H200.", "relaxations with the learned potential PET-MAD and D3, and not DFT, 2 runs (44 to 94 atoms): 164 to 536 s each on 16 vCPUs (AMD EPYC, Intel Xeon).", "r²SCAN+rVV10 relaxation, in the DFT code, 7 runs (44 to 94 atoms): 29 to 226 s each on 16 vCPUs (AMD EPYC).", "r²SCAN+rVV10 single point, in the DFT code, 4 runs (44 to 94 atoms): 39 to 1,313 s each on 32 vCPUs (AMD EPYC).", "r²SCAN+rVV10 single point, in the DFT code (2 atoms): 8 s on one H200.", "r²SCAN single point, in the DFT code, 3 runs (44 to 94 atoms): 39 to 1,265 s each on 32 vCPUs (AMD EPYC).", "r²SCAN single point, in the DFT code (2 atoms): 9 s on one H200.", "rev-vdW-DF2 single point, in the DFT code, 3 runs (44 to 94 atoms): 30 to 246 s each on 32 vCPUs (AMD EPYC).", "rev-vdW-DF2 single point, in the DFT code (2 atoms): 10 s on one H200.", "RPBE+D4 single point, in the DFT code, 3 runs (44 to 94 atoms): 26 to 257 s each on 32 vCPUs (AMD EPYC).", "RPBE+D4 single point, in the DFT code (2 atoms): 10 s on one H200.", "RPA@PBEsol single point, in the DFT code, 4 runs (2 to 94 atoms): 9 to 415 s each on one H200."]}